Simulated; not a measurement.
{"material": "amorphous Si₀.₉Hf₀.₁O₂ on 3C-SiC", "family": "amorphous insulators on silicon, germanium and other cubic channels", "design": {"channel": "3C-SiC", "host": "Si", "guest": "Hf", "share": 0.1, "nitrogen": 0}, "what": "one periodic stack of amorphous Si₀.₉Hf₀.₁O₂ and 3C-SiC(001), with two interfaces", "formula": "Hf3C60O80Si97", "method": "A stack is periodic, with two abrupt interfaces on 3C-SiC(001), and has no native oxide, interlayer, hydrogen or fixed charge. Both of the channel's faces end in Si. The insulator has just enough extra anions to take the electrons of the faces' cut bonds. The insulator was melted and quenched between the faces by the learned potential PET-MAD, with every mass set to 25 u, under restraints that keep the channel whole, its back bonds free of anions, the anions apart and the film unpolarised. Then r²SCAN relaxed it for up to about eight steps at one k-point, with the channel's inner planes held, and lined up the two sides by the potentials at their atoms. The insulator's edges are medians over 6 cells of the glass alone, which PET-MAD quenched and r²SCAN relaxed. They are from PBE0 with 1/ε∞ of exact exchange, in one snapshot of PET-MAD's zero-point and 300 K vibrations. The channel's edges are HSE06's at r²SCAN's lattice, with the valence edge raised as spin–orbit coupling raises r²SCAN's. The code is our DFT code, but for the channel's lattice and spin–orbit shift and the glass's ε∞, which are VASP's.", "check_against_measurements": {"summary": "This method failed its check, against internal photoemission from one group on 12 channels and photoemission from seven groups on silicon. Between channels, a change in the insulator's conduction edge over the channel's valence edge was 0.68 eV off (root mean square), where 0.5 was allowed and predicting no change gives 0.70. A change of insulator was 0.69 eV off for electrons, against 0.64, and 0.87 for holes, against 0.92. Without silica, both were about twice as far off as predicting no change. Against internal photoemission, the conduction edges of insulators other than silica lay 0.5 eV too low on silicon, on average, and 0.5 eV too high on germanium. Barriers for holes were 0.7 eV too high on average, and Al₂O₃'s and HfO₂'s on silicon 0.9 to 2.3 eV too high. Nine of the alloy channels weren't compared, SiGe among them. The channel's gap, which the barrier for electrons subtracts, is unchecked, as are the density, the permittivity and the bonds.", "properties": {}}, "caveats": ["The potential feels no long-range field, and it sets where the ions near the interface end up, and so the interface's dipole. Melting eight pairs again in r²SCAN moved their mean barriers by up to 0.7 eV, and the standard errors leave that out.", "A stack has a gap if r²SCAN gives it over 0.3 eV at its one k-point. The others are averaged in, and the mean is unsound if they are the majority.", "By our own rule, a cell is partly crystallised if its cations' strongest Bragg peak is over half a perfect crystal's. Glassy ones have 0.15 to 0.4 of it, and some lie between.", "The hybrid's gaps of these glasses can miss those of real films by about 2 eV either way. Silica's is 9.9 eV against a measured 8.9 (Afanas'ev and Stesmans, 2000)."], "against_photoemission": "This very pair wasn't compared. In the check's SiO₂ on 3C-SiC, the insulator's conduction edge over the channel's valence edge is within 0.1 eV of one group's measured value, and the barrier for holes is 1.09 eV above what follows from that group's gap of the insulator. This design may miss by another amount.", "this_stack": {"electron_barrier_ev": 3.22, "hole_barrier_ev": 3.691, "r2scan_gap_at_one_k_point_ev": 2.703}, "mean_of_all_stacks": {"electron_barrier_ev": 3.286, "hole_barrier_ev": 3.625, "percent_with_a_gap": 100.0}, "partly_crystallised": false, "strongest_bragg_peak_of_the_cations": 0.355, "mean_atom_of_the_channel_faces": {"bonds_to_insulator_anions": 2.0, "bonds_to_insulator_cations": 0.0, "bonds_along_the_face": 0.0, "share_with_under_four_bonds": 0.0}, "largest_force_left_ev_angstrom": 0.12, "quench_ps": 13.8, "structure_from_learned_potential": {"lattice_angstrom": [[8.708, 4.354, 0.0], [-4.354, 8.708, 0.0], [0.0, 0.0, 32.054]], "sites_fractional": [["Si", 0.0093, 0.0042, 0.404], ["Si", 0.2865, 0.0963, 0.4037], ["Si", 0.2162, 0.4049, 0.4037], ["Si", 0.5019, 0.4995, 0.4053], ["Si", 0.3629, 0.7889, 0.4116], ["Si", 0.7279, 0.9054, 0.4126], ["Si", 0.5651, 0.1838, 0.4054], ["Si", 0.9308, 0.3156, 0.4135], ["Si", 0.796, 0.5991, 0.4055], ["Si", 0.0807, 0.6941, 0.4038], ["C", 0.2507, 0.2501, 0.371], ["C", 0.3436, 0.9418, 0.3744], ["C", 0.4452, 0.6537, 0.3754], ["C", 0.5483, 0.3452, 0.3735], ["C", 0.6453, 0.0409, 0.3754], ["C", 0.7489, 0.7541, 0.3749], ["C", 0.8528, 0.4466, 0.3753], ["C", 0.9506, 0.1591, 0.3755], ["C", 0.0461, 0.8498, 0.3713], ["C", 0.149, 0.5496, 0.3714], ["Si", 0.0983, 0.2025, 0.3389], ["Si", 0.1974, 0.8972, 0.3386], ["Si", 0.2993, 0.6016, 0.339], ["Si", 0.3999, 0.2992, 0.3381], ["Si", 0.4974, 0.9928, 0.3404], ["Si", 0.5975, 0.704, 0.3409], ["Si", 0.7019, 0.3962, 0.3405], ["Si", 0.798, 0.1022, 0.3413], ["Si", 0.8965, 0.8006, 0.3388], ["Si", 0.9991, 0.4979, 0.339], ["C", 0.15, 0.05, 0.3056], ["C", 0.45, 0.15, 0.3056], ["C", 0.35, 0.45, 0.3056], ["C", 0.65, 0.55, 0.3056], ["C", 0.55, 0.85, 0.3056], ["C", 0.85, 0.95, 0.3056], ["C", 0.75, 0.25, 0.3056], ["C", 0.05, 0.35, 0.3056], ["C", 0.95, 0.65, 0.3056], ["C", 0.25, 0.75, 0.3056], ["Si", 0.0, 0.0, 0.2717], ["Si", 0.3, 0.1, 0.2717], ["Si", 0.2, 0.4, 0.2717], ["Si", 0.5, 0.5, 0.2717], ["Si", 0.4, 0.8, 0.2717], ["Si", 0.7, 0.9, 0.2717], ["Si", 0.6, 0.2, 0.2717], ["Si", 0.9, 0.3, 0.2717], ["Si", 0.8, 0.6, 0.2717], ["Si", 0.1, 0.7, 0.2717], ["C", 0.25, 0.25, 0.2377], ["C", 0.35, 0.95, 0.2377], ["C", 0.45, 0.65, 0.2377], ["C", 0.55, 0.35, 0.2377], ["C", 0.65, 0.05, 0.2377], ["C", 0.75, 0.75, 0.2377], ["C", 0.85, 0.45, 0.2377], ["C", 0.95, 0.15, 0.2377], ["C", 0.05, 0.85, 0.2377], ["C", 0.15, 0.55, 0.2377], ["Si", 0.1, 0.2, 0.2038], ["Si", 0.2, 0.9, 0.2038], ["Si", 0.3, 0.6, 0.2038], ["Si", 0.4, 0.3, 0.2038], ["Si", 0.5, 1.0, 0.2038], ["Si", 0.6, 0.7, 0.2038], ["Si", 0.7, 0.4, 0.2038], ["Si", 0.8, 0.1, 0.2038], ["Si", 0.9, 0.8, 0.2038], ["Si", 1.0, 0.5, 0.2038], ["C", 0.15, 0.05, 0.1698], ["C", 0.45, 0.15, 0.1698], ["C", 0.35, 0.45, 0.1698], ["C", 0.65, 0.55, 0.1698], ["C", 0.55, 0.85, 0.1698], ["C", 0.85, 0.95, 0.1698], ["C", 0.75, 0.25, 0.1698], ["C", 0.05, 0.35, 0.1698], ["C", 0.95, 0.65, 0.1698], ["C", 0.25, 0.75, 0.1698], ["Si", 0.0, 0.0, 0.1358], ["Si", 0.3, 0.1, 0.1358], ["Si", 0.2, 0.4, 0.1358], ["Si", 0.5, 0.5, 0.1358], ["Si", 0.4, 0.8, 0.1358], ["Si", 0.7, 0.9, 0.1358], ["Si", 0.6, 0.2, 0.1358], ["Si", 0.9, 0.3, 0.1358], ["Si", 0.8, 0.6, 0.1358], ["Si", 0.1, 0.7, 0.1358], ["C", 0.25, 0.25, 0.1019], ["C", 0.35, 0.95, 0.1019], ["C", 0.45, 0.65, 0.1019], ["C", 0.55, 0.35, 0.1019], ["C", 0.65, 0.05, 0.1019], ["C", 0.75, 0.75, 0.1019], ["C", 0.85, 0.45, 0.1019], ["C", 0.95, 0.15, 0.1019], ["C", 0.05, 0.85, 0.1019], ["C", 0.15, 0.55, 0.1019], ["Si", 0.101, 0.1985, 0.0682], ["Si", 0.1998, 0.9, 0.068], ["Si", 0.2996, 0.6019, 0.068], ["Si", 0.3981, 0.3041, 0.0684], ["Si", 0.4976, 0.0054, 0.0687], ["Si", 0.6031, 0.7048, 0.0663], ["Si", 0.7015, 0.4047, 0.0676], ["Si", 0.7987, 0.1002, 0.0681], ["Si", 0.8961, 0.7975, 0.066], ["Si", 0.0001, 0.4984, 0.0675], ["C", 0.1495, 0.0489, 0.0338], ["C", 0.4471, 0.1569, 0.0346], ["C", 0.35, 0.4536, 0.0339], ["C", 0.6569, 0.5561, 0.0304], ["C", 0.547, 0.86, 0.0343], ["C", 0.8434, 0.9496, 0.0313], ["C", 0.7503, 0.2528, 0.0353], ["C", 0.0523, 0.3465, 0.0341], ["C", 0.9493, 0.6453, 0.0314], ["C", 0.2499, 0.7514, 0.0337], ["Si", 0.0005, 0.9947, 0.0004], ["Si", 0.2995, 0.103, 0.0009], ["Si", 0.2007, 0.4002, 0.0006], ["Si", 0.4982, 0.5101, 0.0008], ["Si", 0.3995, 0.8061, 0.0009], ["Si", 0.6786, 0.9371, 0.9985], ["Si", 0.5942, 0.222, 0.0026], ["Si", 0.9047, 0.285, 0.0017], ["Si", 0.8168, 0.5744, 0.9929], ["Si", 0.1022, 0.698, 0.0002], ["O", 0.6414, 0.087, 0.9765], ["O", 0.4608, 0.3388, 0.7811], ["O", 0.8193, 0.7048, 0.7832], ["Hf", 0.9997, 0.6416, 0.8035], ["Si", 0.8256, 0.5002, 0.5842], ["Si", 0.0025, 0.3492, 0.557], ["O", 0.4947, 0.1396, 0.6497], ["O", 0.1639, 0.3576, 0.5481], ["Si", 0.3642, 0.6704, 0.7897], ["Si", 0.0928, 0.0747, 0.6612], ["Si", 0.7236, 0.2666, 0.483], ["O", 0.3642, 0.314, 0.6004], ["O", 0.3166, 0.791, 0.5616], ["O", 0.9961, 0.7112, 0.6812], ["O", 0.3578, 0.4513, 0.4295], ["O", 0.3499, 0.9547, 0.9771], ["O", 0.3763, 0.6182, 0.8897], ["O", 0.9154, 0.4834, 0.5401], ["O", 0.3663, 0.8515, 0.78], ["Si", 0.4388, 0.899, 0.5731], ["Si", 0.4641, 0.4362, 0.7407], ["O", 0.5005, 0.6607, 0.8186], ["O", 0.6485, 0.5495, 0.4278], ["Si", 0.7903, 0.8637, 0.7716], ["Si", 0.8259, 0.1078, 0.5552], ["Si", 0.2166, 0.7204, 0.5961], ["O", 0.6643, 0.1878, 0.4438], ["O", 0.4477, 0.6573, 0.9776], ["O", 0.5326, 0.9057, 0.531], ["O", 0.6106, 0.4994, 0.7271], ["O", 0.2435, 0.6041, 0.8197], ["O", 0.9784, 0.4388, 0.8147], ["Si", 0.5541, 0.8095, 0.49], ["Si", 0.7523, 0.7823, 0.921], ["Si", 0.5101, 0.1832, 0.6985], ["O", 0.673, 0.8611, 0.4584], ["O", 0.9606, 0.1986, 0.5426], ["O", 0.5462, 0.3635, 0.9768], ["Si", 0.9642, 0.9022, 0.5958], ["Hf", 0.97, 0.9687, 0.8546], ["O", 0.9189, 0.3679, 0.6038], ["O", 0.8535, 0.8746, 0.6331], ["O", 0.5835, 0.6564, 0.507], ["O", 0.1485, 0.0498, 0.4299], ["O", 0.1993, 0.2828, 0.8083], ["O", 0.7266, 0.6873, 0.6816], ["O", 0.1149, 0.9518, 0.6951], ["O", 0.8802, 0.9498, 0.5547], ["O", 0.8756, 0.9618, 0.4305], ["Si", 0.2879, 0.5055, 0.8634], ["O", 0.0524, 0.8477, 0.9769], ["O", 0.5145, 0.8386, 0.6152], ["O", 0.8588, 0.4202, 0.975], ["O", 0.276, 0.7615, 0.642], ["O", 0.9993, 0.1864, 0.8567], ["O", 0.7592, 0.1424, 0.6], ["Si", 0.3341, 0.9614, 0.8289], ["O", 0.4118, 0.4793, 0.5386], ["O", 0.2266, 0.5559, 0.5942], ["O", 0.6402, 0.721, 0.8876], ["O", 0.0983, 0.7476, 0.7561], ["O", 0.1521, 0.5488, 0.9768], ["O", 0.1761, 0.9691, 0.8359], ["O", 0.8814, 0.8974, 0.7299], ["Si", 0.4384, 0.7571, 0.6539], ["O", 0.4213, 0.1429, 0.4296], ["O", 0.6579, 0.8455, 0.9577], ["O", 0.6745, 0.1906, 0.7021], ["Si", 0.8581, 0.7234, 0.6537], ["O", 0.9403, 0.6475, 0.4297], ["O", 0.4941, 0.5997, 0.6569], ["O", 0.2506, 0.2514, 0.9769], ["O", 0.2361, 0.1529, 0.6529], ["O", 0.3932, 0.3777, 0.8548], ["Si", 0.2956, 0.4272, 0.5706], ["O", 0.8395, 0.9658, 0.8085], ["O", 0.406, 0.1093, 0.8212], ["O", 0.3703, 0.5761, 0.7485], ["O", 0.4452, 0.071, 0.7312], ["O", 0.4547, 0.8265, 0.6995], ["O", 0.3733, 0.0485, 0.5835], ["O", 0.9531, 0.1416, 0.9767], ["O", 0.4252, 0.3283, 0.7037], ["Si", 0.5718, 0.5075, 0.5289], ["O", 0.6271, 0.391, 0.4974], ["O", 0.4279, 0.8175, 0.4571], ["O", 0.1456, 0.4312, 0.8758], ["O", 0.0633, 0.7726, 0.5864], ["Si", 0.6364, 0.5475, 0.6793], ["O", 0.8644, 0.3186, 0.4606], ["O", 0.8209, 0.6558, 0.9482], ["Si", 0.4908, 0.7187, 0.867], ["Si", 0.4805, 0.9132, 0.7411], ["O", 0.8575, 0.628, 0.6127], ["O", 0.6279, 0.8902, 0.7611], ["Si", 0.3626, 0.2715, 0.8164], ["O", 0.0069, 0.7636, 0.8491], ["O", 0.0844, 0.3589, 0.4308], ["O", 0.2138, 0.7381, 0.4305], ["O", 0.7135, 0.4286, 0.6534], ["O", 0.8501, 0.8991, 0.9023], ["O", 0.4239, 0.872, 0.8615], ["O", 0.7228, 0.1486, 0.5181], ["Hf", 0.7932, 0.2375, 0.6534], ["Si", 0.0287, 0.8273, 0.7174], ["O", 0.0608, 0.0226, 0.6136], ["Si", 0.3622, 0.1624, 0.6204], ["Si", 0.068, 0.3257, 0.8399], ["O", 0.6656, 0.4978, 0.5708], ["O", 0.9722, 0.1789, 0.6746]]}, "structure_after_r2scan": {"lattice_angstrom": [[8.708, 4.354, 0.0], [-4.354, 8.708, 0.0], [0.0, 0.0, 32.054]], "sites_fractional": [["Si", 0.0097, 0.0044, 0.4037], ["Si", 0.2857, 0.096, 0.4034], ["Si", 0.2167, 0.4049, 0.4037], ["Si", 0.5027, 0.499, 0.4054], ["Si", 0.3657, 0.7863, 0.412], ["Si", 0.7297, 0.9045, 0.4116], ["Si", 0.5666, 0.1825, 0.4073], ["Si", 0.934, 0.3128, 0.4115], ["Si", 0.7976, 0.5989, 0.4056], ["Si", 0.0826, 0.6947, 0.404], ["C", 0.2509, 0.2503, 0.3709], ["C", 0.345, 0.9407, 0.3749], ["C", 0.4464, 0.6529, 0.3754], ["C", 0.5506, 0.3437, 0.3745], ["C", 0.6469, 0.0423, 0.3761], ["C", 0.7501, 0.7534, 0.3746], ["C", 0.8537, 0.4463, 0.3752], ["C", 0.9523, 0.1585, 0.3746], ["C", 0.0468, 0.8497, 0.3715], ["C", 0.1497, 0.5501, 0.3716], ["Si", 0.0995, 0.2028, 0.3386], ["Si", 0.1984, 0.8967, 0.3389], ["Si", 0.2997, 0.6018, 0.3391], ["Si", 0.4012, 0.2988, 0.3386], ["Si", 0.4981, 0.9935, 0.3407], ["Si", 0.5981, 0.7035, 0.3409], ["Si", 0.7023, 0.396, 0.3407], ["Si", 0.7987, 0.1022, 0.3411], ["Si", 0.8976, 0.8006, 0.3388], ["Si", 1.0, 0.4983, 0.339], ["C", 0.15, 0.05, 0.3056], ["C", 0.45, 0.15, 0.3056], ["C", 0.35, 0.45, 0.3056], ["C", 0.65, 0.55, 0.3056], ["C", 0.55, 0.85, 0.3056], ["C", 0.85, 0.95, 0.3056], ["C", 0.75, 0.25, 0.3056], ["C", 0.05, 0.35, 0.3056], ["C", 0.95, 0.65, 0.3056], ["C", 0.25, 0.75, 0.3056], ["Si", 0.0, 0.0, 0.2717], ["Si", 0.3, 0.1, 0.2717], ["Si", 0.2, 0.4, 0.2717], ["Si", 0.5, 0.5, 0.2717], ["Si", 0.4, 0.8, 0.2717], ["Si", 0.7, 0.9, 0.2717], ["Si", 0.6, 0.2, 0.2717], ["Si", 0.9, 0.3, 0.2717], ["Si", 0.8, 0.6, 0.2717], ["Si", 0.1, 0.7, 0.2717], ["C", 0.25, 0.25, 0.2377], ["C", 0.35, 0.95, 0.2377], ["C", 0.45, 0.65, 0.2377], ["C", 0.55, 0.35, 0.2377], ["C", 0.65, 0.05, 0.2377], ["C", 0.75, 0.75, 0.2377], ["C", 0.85, 0.45, 0.2377], ["C", 0.95, 0.15, 0.2377], ["C", 0.05, 0.85, 0.2377], ["C", 0.15, 0.55, 0.2377], ["Si", 0.1, 0.2, 0.2038], ["Si", 0.2, 0.9, 0.2038], ["Si", 0.3, 0.6, 0.2038], ["Si", 0.4, 0.3, 0.2038], ["Si", 0.5, 1.0, 0.2038], ["Si", 0.6, 0.7, 0.2038], ["Si", 0.7, 0.4, 0.2038], ["Si", 0.8, 0.1, 0.2038], ["Si", 0.9, 0.8, 0.2038], ["Si", 1.0, 0.5, 0.2038], ["C", 0.15, 0.05, 0.1698], ["C", 0.45, 0.15, 0.1698], ["C", 0.35, 0.45, 0.1698], ["C", 0.65, 0.55, 0.1698], ["C", 0.55, 0.85, 0.1698], ["C", 0.85, 0.95, 0.1698], ["C", 0.75, 0.25, 0.1698], ["C", 0.05, 0.35, 0.1698], ["C", 0.95, 0.65, 0.1698], ["C", 0.25, 0.75, 0.1698], ["Si", 0.0, 0.0, 0.1358], ["Si", 0.3, 0.1, 0.1358], ["Si", 0.2, 0.4, 0.1358], ["Si", 0.5, 0.5, 0.1358], ["Si", 0.4, 0.8, 0.1358], ["Si", 0.7, 0.9, 0.1358], ["Si", 0.6, 0.2, 0.1358], ["Si", 0.9, 0.3, 0.1358], ["Si", 0.8, 0.6, 0.1358], ["Si", 0.1, 0.7, 0.1358], ["C", 0.25, 0.25, 0.1019], ["C", 0.35, 0.95, 0.1019], ["C", 0.45, 0.65, 0.1019], ["C", 0.55, 0.35, 0.1019], ["C", 0.65, 0.05, 0.1019], ["C", 0.75, 0.75, 0.1019], ["C", 0.85, 0.45, 0.1019], ["C", 0.95, 0.15, 0.1019], ["C", 0.05, 0.85, 0.1019], ["C", 0.15, 0.55, 0.1019], ["Si", 0.1012, 0.1985, 0.0684], ["Si", 0.2, 0.8998, 0.068], ["Si", 0.2998, 0.6016, 0.068], ["Si", 0.3983, 0.3035, 0.0685], ["Si", 0.4984, 0.0044, 0.0684], ["Si", 0.6035, 0.7043, 0.0663], ["Si", 0.7018, 0.4038, 0.0677], ["Si", 0.7985, 0.0996, 0.0681], ["Si", 0.8966, 0.7974, 0.0663], ["Si", 0.0007, 0.498, 0.0679], ["C", 0.1498, 0.0489, 0.0343], ["C", 0.4472, 0.1562, 0.035], ["C", 0.3504, 0.4533, 0.0342], ["C", 0.6579, 0.5555, 0.0308], ["C", 0.549, 0.8587, 0.0336], ["C", 0.8437, 0.949, 0.0318], ["C", 0.7502, 0.2518, 0.0357], ["C", 0.0525, 0.3463, 0.0346], ["C", 0.9505, 0.6449, 0.0326], ["C", 0.2505, 0.7511, 0.034], ["Si", 0.0008, 0.9947, 0.0014], ["Si", 0.2996, 0.1028, 0.0016], ["Si", 0.2008, 0.3997, 0.0013], ["Si", 0.4993, 0.5092, 0.0013], ["Si", 0.3994, 0.8058, 0.0013], ["Si", 0.6817, 0.9356, 0.9982], ["Si", 0.5944, 0.2206, 0.0031], ["Si", 0.9048, 0.2843, 0.0026], ["Si", 0.8198, 0.5728, 0.9949], ["Si", 0.1021, 0.6975, 0.001], ["O", 0.6403, 0.0856, 0.9773], ["O", 0.4975, 0.3204, 0.7813], ["O", 0.8547, 0.6872, 0.7836], ["Hf", 0.0353, 0.6238, 0.8039], ["Si", 0.8596, 0.4924, 0.5847], ["Si", 0.0349, 0.3384, 0.5582], ["O", 0.5257, 0.1194, 0.651], ["O", 0.1977, 0.3418, 0.5525], ["Si", 0.3972, 0.6531, 0.7897], ["Si", 0.1244, 0.0666, 0.6639], ["Si", 0.7334, 0.2547, 0.4839], ["O", 0.3981, 0.3067, 0.6049], ["O", 0.3428, 0.7793, 0.5634], ["O", 0.0316, 0.7007, 0.6817], ["O", 0.3581, 0.4514, 0.4296], ["O", 0.3493, 0.9546, 0.9778], ["O", 0.4105, 0.5981, 0.89], ["O", 0.9526, 0.4752, 0.5414], ["O", 0.4015, 0.8344, 0.7801], ["Si", 0.4626, 0.8911, 0.5733], ["Si", 0.4983, 0.4193, 0.7412], ["O", 0.5331, 0.6422, 0.8187], ["O", 0.6498, 0.5493, 0.4282], ["Si", 0.8247, 0.8461, 0.7723], ["Si", 0.8556, 0.0997, 0.5559], ["Si", 0.2447, 0.71, 0.5984], ["O", 0.6488, 0.1756, 0.4498], ["O", 0.4495, 0.6571, 0.9784], ["O", 0.5486, 0.9015, 0.5302], ["O", 0.6426, 0.4871, 0.7277], ["O", 0.2774, 0.5861, 0.8201], ["O", 0.0162, 0.4208, 0.8144], ["Si", 0.5643, 0.8015, 0.4894], ["Si", 0.7744, 0.779, 0.9219], ["Si", 0.5456, 0.1673, 0.6991], ["O", 0.6786, 0.855, 0.4575], ["O", 0.9901, 0.19, 0.5429], ["O", 0.5465, 0.3623, 0.9777], ["Si", 0.9933, 0.8957, 0.5979], ["Hf", 0.0028, 0.9515, 0.8549], ["O", 0.9501, 0.3578, 0.6048], ["O", 0.8829, 0.8646, 0.635], ["O", 0.6042, 0.6535, 0.5093], ["O", 0.148, 0.0504, 0.4297], ["O", 0.2365, 0.2641, 0.8085], ["O", 0.7628, 0.6743, 0.6837], ["O", 0.1483, 0.9421, 0.6971], ["O", 0.9108, 0.9419, 0.5564], ["O", 0.8756, 0.9642, 0.4302], ["Si", 0.3232, 0.4853, 0.8635], ["O", 0.0527, 0.8475, 0.9783], ["O", 0.5438, 0.8306, 0.6148], ["O", 0.8588, 0.4192, 0.9762], ["O", 0.3082, 0.7523, 0.6437], ["O", 0.0347, 0.1682, 0.8566], ["O", 0.7935, 0.132, 0.6016], ["Si", 0.367, 0.944, 0.8289], ["O", 0.442, 0.4749, 0.5438], ["O", 0.2516, 0.545, 0.5977], ["O", 0.6706, 0.7098, 0.8874], ["O", 0.1341, 0.7321, 0.7567], ["O", 0.1519, 0.5484, 0.9778], ["O", 0.2088, 0.9517, 0.8349], ["O", 0.9166, 0.8823, 0.7312], ["Si", 0.4718, 0.7478, 0.6537], ["O", 0.4188, 0.1426, 0.4294], ["O", 0.6747, 0.8506, 0.9555], ["O", 0.7096, 0.1782, 0.7025], ["Si", 0.8918, 0.7129, 0.655], ["O", 0.9417, 0.6475, 0.4298], ["O", 0.5294, 0.5911, 0.6568], ["O", 0.2504, 0.2509, 0.9779], ["O", 0.268, 0.1432, 0.6555], ["O", 0.4298, 0.3586, 0.8552], ["Si", 0.3265, 0.4176, 0.5748], ["O", 0.8721, 0.9485, 0.8094], ["O", 0.4426, 0.0906, 0.8223], ["O", 0.4019, 0.5572, 0.7489], ["O", 0.4828, 0.0563, 0.7327], ["O", 0.4908, 0.8134, 0.6998], ["O", 0.3966, 0.0397, 0.5851], ["O", 0.9529, 0.1411, 0.9778], ["O", 0.4603, 0.3123, 0.7041], ["Si", 0.5992, 0.5046, 0.5309], ["O", 0.6503, 0.3863, 0.5], ["O", 0.4337, 0.8005, 0.4584], ["O", 0.1817, 0.4103, 0.8761], ["O", 0.0927, 0.7659, 0.5894], ["Si", 0.6694, 0.537, 0.68], ["O", 0.8664, 0.3006, 0.4578], ["O", 0.8346, 0.6555, 0.9508], ["Si", 0.5222, 0.7004, 0.867], ["Si", 0.5165, 0.8977, 0.7417], ["O", 0.8916, 0.617, 0.6143], ["O", 0.6623, 0.8715, 0.7621], ["Si", 0.3997, 0.2529, 0.8167], ["O", 0.0412, 0.7463, 0.8493], ["O", 0.0845, 0.3597, 0.4306], ["O", 0.2152, 0.7393, 0.4309], ["O", 0.7454, 0.4171, 0.6545], ["O", 0.8794, 0.8876, 0.9021], ["O", 0.4523, 0.8522, 0.8617], ["O", 0.7479, 0.1429, 0.5206], ["Hf", 0.829, 0.2287, 0.6544], ["Si", 0.0642, 0.8144, 0.7184], ["O", 0.0882, 0.0162, 0.6164], ["Si", 0.3929, 0.1515, 0.6226], ["Si", 0.1042, 0.3068, 0.8397], ["O", 0.7001, 0.4959, 0.5714], ["O", 0.006, 0.1726, 0.6777]]}, "definitions": "The barrier for holes is the channel's valence edge less the insulator's, and that for electrons is the insulator's conduction edge less the channel's. By our own rule, the glass's valence edge passes over one filled level for every 20 anions, which in oxides usually puts it 0.2 to 0.7 eV under the highest, and with nitrogen can put it further. Its conduction edge passes over up to as many empty levels that are spread over fewer than ten atoms.", "run_times": ["r²SCAN and HSE06 on the channel's crystal in our DFT code (8 atoms): 9 s on 16 vCPUs (AMD EPYC).", "melt, quench and vibrations of the glass with PET-MAD, 6 runs (114 atoms): 2,569 to 2,647 s each on 4 vCPUs (AMD EPYC).", "r²SCAN relaxation of the glass in our DFT code, 6 runs (114 atoms): 123 to 323 s each on 16 vCPUs (AMD EPYC, Intel Xeon).", "levels of the glass in our DFT code, once with HSE06 and twice with dielectric-dependent PBE0, 6 runs (114 atoms): 223 to 369 s each on 16 vCPUs (AMD EPYC, Intel Xeon).", "melt and quench of the insulator on the channel with PET-MAD, 10 runs (240 atoms): 1,076 to 1,495 s each on 16 vCPUs (AMD EPYC).", "r²SCAN relaxation of the stack in our DFT code, 10 runs (240 atoms): 80 to 265 s each on 16 vCPUs (AMD EPYC, Intel Xeon)."]}